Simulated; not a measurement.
{"series": "Loss of H from MH3(OtBu) as a radical, in the gas", "what_changes": "the central atom, M", "about": "These values are gathered from the members' own records, and the series may have further members that aren't given here. A pair of members is compared in the methods that have both. The methods disagree on it if two put it in opposite orders, each by more than any stated margin, and it's otherwise too close to tell if one is within that margin. Signs are counted likewise. A percentage is null where the mean size is within the margin. Agreement between methods doesn't show that they're right.", "quantities": [{"quantity": "the reaction's enthalpy at 298 K, in kJ/mol", "methods_and_checks": ["Single points, in Gaussian bases, on PBE0-D3(BJ) structures, with shared vibrational and spin–orbit terms. CCSD(T) is in a triple-zeta basis, with MP2's correction to quadruple zeta. A member may never have been made. The check that follows covers only the members that are marked as within it. On 36 measured main-group bond enthalpies (nearly all to H, halogens or alkyls, and none of them to Ga or In), ωB97M-V is off by a mean of 10 kJ/mol (3.1%), and passes the marks that were set beforehand."], "members": [{"member": "SiH3(OtBu)", "note": "It's within the check.", "ωB97M-V": 388.6, "PBE0-D3(BJ)": 364.5, "r²SCAN-D4": 366.0, "ωB97M(2)": 387.5, "CCSD(T)": 386.9}, {"member": "GeH3(OtBu)", "note": "It's within the check.", "ωB97M-V": 341.8, "PBE0-D3(BJ)": 330.5, "r²SCAN-D4": 330.9, "ωB97M(2)": 347.1, "CCSD(T)": 350.0}, {"member": "SnH3(OtBu)", "note": "It's within the check.", "ωB97M-V": 309.1, "PBE0-D3(BJ)": 295.9, "r²SCAN-D4": 294.0, "ωB97M(2)": 311.2, "CCSD(T)": 312.7}], "agreement": {"margin": 4.0, "all methods": {"on_each_member's_sign": {"agree": 3, "disagree": 0}, "on_each_pair's_order": {"agree": 3, "disagree": 0}}, "PBE0-D3(BJ) against ωB97M-V": {"on_each_member's_sign": {"agree": 3, "disagree": 0}, "on_each_pair's_order": {"agree": 3, "disagree": 0}, "mean_difference": -16.2, "mean_absolute_difference_as_percent_of_the_mean_size": 4.7, "mean_absolute_difference_in_changes_between_members_as_percent_of_their_mean_size": 16.1}, "r²SCAN-D4 against ωB97M-V": {"on_each_member's_sign": {"agree": 3, "disagree": 0}, "on_each_pair's_order": {"agree": 3, "disagree": 0}, "mean_difference": -16.2, "mean_absolute_difference_as_percent_of_the_mean_size": 4.7, "mean_absolute_difference_in_changes_between_members_as_percent_of_their_mean_size": 14.7}, "ωB97M(2) against ωB97M-V": {"on_each_member's_sign": {"agree": 3, "disagree": 0}, "on_each_pair's_order": {"agree": 3, "disagree": 0}, "mean_difference": 2.1, "mean_absolute_difference_as_percent_of_the_mean_size": 0.8, "mean_absolute_difference_in_changes_between_members_as_percent_of_their_mean_size": 8.1}, "CCSD(T) against ωB97M-V": {"on_each_member's_sign": {"agree": 3, "disagree": 0}, "on_each_pair's_order": {"agree": 3, "disagree": 0}, "mean_difference": 3.37, "mean_absolute_difference_as_percent_of_the_mean_size": 1.3, "mean_absolute_difference_in_changes_between_members_as_percent_of_their_mean_size": 12.5}}}, {"quantity": "the length of the bond that breaks, in Å", "methods_and_checks": ["Relaxed in PBE0-D3(BJ), in the DFT code. On 33 measured gas-phase bond lengths, PBE0-D3(BJ) is off by a mean of 0.009 Å (0.5%), and passes the marks that were set beforehand."], "members": [{"member": "SiH3(OtBu)", "PBE0-D3(BJ)": 1.49}, {"member": "GeH3(OtBu)", "PBE0-D3(BJ)": 1.533}, {"member": "SnH3(OtBu)", "PBE0-D3(BJ)": 1.712}]}]}